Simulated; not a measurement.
{"formula": "KSnBr3", "space_group": "Cmcm", "property": "relaxed structure and formation energy", "method": {"name": "r²SCAN+rVV10", "program": "dft"}, "notes": ["A learned potential took the relaxation's first steps, and DFT finished it. No distortion of lower symmetry was looked for, except any that an order of spins or orbitals brings, so the crystal may be unstable against one.", "The values with spin–orbit coupling rest on a further run, with no atom moved. All the others leave it out.", "The hull is built from a list of measured and predicted phases of these elements, in the same method. Most of those were relaxed by a learned potential and then loosely by DFT, which in a few left the potential's cell as it was.", "A label such as Br1 counts that element's sites, in the structure's order.", "The formation energy is relative to bcc K, grey Sn and solid Br₂.", "The gap of a halide in r²SCAN+rVV10 is typically 25 to 35% too narrow, by our tests.", "With spin–orbit coupling a gap in r²SCAN+rVV10 is usually too narrow, so it needn't be nearer the real one than the gap without."], "values": {"formation_energy_eV_per_atom": -1.296, "energy_above_hull_meV_per_atom": 15, "cohesive_energy_eV_per_atom": 3.06, "band_gap_eV": 2.31, "gap_is_direct": false, "least_direct_gap_eV": 2.47, "density_g_per_cm3": 4.01, "volume_Å3_per_atom": 32.92, "magnetic_order": "none", "formation_energy_with_spin_orbit_eV_per_atom": -1.287, "band_gap_with_spin_orbit_eV": 2.16, "least_direct_gap_with_spin_orbit_eV": 2.31, "dimensions_of_bonding": 3, "is_polar": false, "nearest_neighbours_Å": {"Sn–Br": 2.93, "K–Br": 3.25}, "neighbours": {"K": "8 Br (2 at 3.25, 4 at 3.37 and 2 at 3.68 Å)", "Sn": "6 Br (2 at 2.93 and 4 at 3.00 Å) [SnBr₆ octahedron]", "Br1": "2 Sn at 2.93 Å (138° apart) and 2 K at 3.25 Å", "Br2": "2 Sn at 3.00 Å (92° apart) and 3 K (2 at 3.37 and 1 at 3.68 Å)"}, "lowest_mixture_of_other_formulas": [{"formula": "KSn2Br5", "space_group": "I4/mcm", "share_of_atoms": 0.8, "formation_energy_eV_per_atom": -1.143, "structure_is_from": "the Materials Project"}, {"formula": "KBr", "space_group": "Fm-3m", "share_of_atoms": 0.2, "formation_energy_eV_per_atom": -1.979, "structure_is_from": "the Materials Project"}], "energy_above_that_mixture_meV_per_atom": 15}, "structure": {"cell": {"a": 4.316, "b": 13.951, "c": 10.934}, "sites": [["K", "4c", 0, 0.2495, 0.25], ["Sn", "4a", 0, 0, 0], ["Br", "4c", 0, 0.9239, 0.25], ["Br", "8f", 0, 0.358, 0.5571]], "relaxed_in": "r²SCAN+rVV10", "before_relaxation": {"source": "a calculated one from the Open Quantum Materials Database", "space_group": "Cmcm", "cell": {"a": 4.407, "b": 14.533, "c": 11.045}, "sites": [["K", "4c", 0, 0.2513, 0.25], ["Sn", "4a", 0, 0, 0], ["Br", "4c", 0, 0.9223, 0.25], ["Br", "8f", 0, 0.3635, 0.5581]]}}, "notes_on_the_results": {"notes": ["Through its 6 Br, Sn shares edges with 2 Sn, and corners with 2 Sn (Sn–Br–Sn 138°). That count leaves out K.", "Another structure of this formula, one from the Materials Project in space group Pnma, lies 11 meV per atom below the crystal. That structure has a formation energy of −1.307 eV per atom and 31.7 Å³ per atom, and is listed with 20 atoms in its primitive cell. On its own mesh of k-points, that structure's gap is 3.0 eV in r²SCAN+rVV10.", "No moments survive from a start with parallel spins.", "The band gap is indirect, from a point near k = (0.27, 0, 0) to the zone-boundary point k = (0, 1, 0). The least direct gap lies at the zone-boundary point k = (0, 1, 0). Here k is in the reciprocal axes of the conventional cell."], "on_the_method": {"known_error": "On compounds with a large volume per atom in our tests, it missed measured formation enthalpies by 0.06 eV per atom and volumes by 1.7% on average. Its competing phases and elements may have used any of our builds. Put on one zero, their energies agreed within 0.13 meV per atom in nine of ten, but about one magnetic run in fifty ended in another state."}}, "run_times": {"relaxation_and_ground_state": ["The learned potential PET-MAD, first guess at the structure, which DFT may not use (10 atoms): 11 s on 4 vCPUs (AMD EPYC).", "r²SCAN+rVV10 single point, 3 runs (10 atoms): from 7 s (24 k-points) to 18 s (24 k-points, spin-polarised) on 4 vCPUs (Intel Xeon), summing to 41 s.", "r²SCAN+rVV10 relaxation (10 atoms, 24 k-points, 5 steps): 15 s on 4 vCPUs (Intel Xeon).", "r²SCAN+rVV10 single point with band energies (10 atoms, 48 k-points, bands at 53 k-points): 9 s on 16 vCPUs (Intel Xeon).", "r²SCAN+rVV10 single point with band energies, 2 runs (10 atoms, 48 k-points): 11 s (bands at 7 k-points) and 13 s (bands at 11 k-points) on 4 vCPUs (Intel Xeon).", "r²SCAN+rVV10+SOC single point with band energies, 2 runs (10 atoms, 24 k-points): 11 s (with a search for the band edges over many further k-points) and 16 s (bands at 10 k-points) on 16 vCPUs (Intel Xeon).", "Together these used 16 vCPU-minutes."]}}